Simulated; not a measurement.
{"formula": "Hf3Cu4Ge4", "space_group": "Immm", "property": "orbital make-up of the electronic states", "method": {"name": "r²SCAN, with Löwdin's projections of the states", "program": "our DFT code", "known_error": "In our tests on 61 crystals, our DFT code and VASP agreed within 0.05 eV on a centre and 1 point on a share nine times in ten, but another choice of orbitals often changes a share by 10 to 60% of itself, and typically moves a centre by 0.1 eV, or by 0.3 for an early metal's d and 0.7 for a metal's p."}, "notes": ["Our DFT code projects the states on free atoms' orbitals, made orthogonal by Löwdin's method, and our own script averages over energy, so counts and shares are approximate.", "A shell's centre is the mean energy of the middle 80% of its filled states, over all its element's atoms, and its marks are the means around their 10% and 90% points. Its count includes its share of the bonds, so a formally empty shell has one too.", "Energies are from the Fermi level, and states are counted down to −12 eV, or −17 for Hf 5d, Ge 4s and Ge 4p. A shell may have gaps between its marks, so its centre is a mean and needn't be a level. Weight in a distant band can pull a mark far out, and the centre too.", "Densities of states are of both spins, and are converged to about 5%, except beside narrow peaks and in dips. Those at the Fermi level are averaged over about 0.1 eV, so beside a steep edge they take in its tail.", "The rest of the states lies in shells that aren't named, such as most elements' outer s, or in no orbital, as between the atoms. Most metals' empty p shells aren't projected on, so their neighbours' counts and shares take in part of that weight.", "These states are calculated without spin–orbit coupling, which would split Hf 5d."], "structure": {"cell": {"a": 3.961, "b": 6.497, "c": 13.164}, "sites": [["Hf", "2a", 0, 0, 0], ["Hf", "4j", 0.5, 0, 0.3766], ["Cu", "8l", 0, 0.3061, 0.3279], ["Ge", "4h", 0, 0.2012, 0.5], ["Ge", "4i", 0, 0, 0.2158]], "relaxed_in": "r²SCAN", "starting_structure": "a calculated one from the Alexandria database"}, "values": {"filled_shells": {"Hf 5d": {"electrons_per_atom": 3.2, "centre_eV": -3.09, "lower_mark_eV": -8.1, "upper_mark_eV": -0.5}, "Cu 3d": {"electrons_per_atom": 9.7, "centre_eV": -4.23, "lower_mark_eV": -5.4, "upper_mark_eV": -2.9}, "Ge 4s": {"electrons_per_atom": 1.3, "centre_eV": -10.1, "lower_mark_eV": -11.8, "upper_mark_eV": -4.9}, "Ge 4p": {"electrons_per_atom": 3.3, "centre_eV": -4.25, "lower_mark_eV": -7.2, "upper_mark_eV": -1.6}}, "states_at_the_fermi_level_per_eV_per_atom": 0.4, "mean_states_per_eV_per_atom_in_ranges_from_the_fermi_level": {"−1.5 to 0 eV": 0.27, "−0.3 to 0 eV": 0.34, "0 to 0.3 eV": 0.42, "0 to 1.5 eV": 0.42}, "shares_at_the_fermi_level_percent": {"Hf 5d": 68, "Ge 4p": 13, "Cu 3d": 9, "Ge 4s": 2, "the rest": 9}, "states_at_the_fermi_level_per_eV_per_atom_of_its_element": {"Hf 5d": 1.01, "Cu 3d": 0.096, "Ge 4s": 0.019, "Ge 4p": 0.14}}, "ground_state": {"method": "r²SCAN", "program": "our DFT code", "energy_above_hull_meV_per_atom": 46, "magnetic_order": "none"}, "notes_on_the_results": {"notes": ["Within 1.5 eV of the Fermi level the density of states, per eV and atom and averaged over about 0.1 eV, is highest (0.49) at +1.10 eV. Within 1.5 eV of the Fermi level it is lowest (0.20) at −0.80 eV."]}, "run_times": {"this_property": ["Our DFT code, r²SCAN single point with density of states (11 atoms, 9×9×9 k-mesh, 17×17×17 k-mesh for the density of states): 58 s on 16 vCPUs (AMD EPYC)."]}}